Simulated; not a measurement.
{"formula": "CaCo2GeC", "space_group": "Cmcm", "property": "optical response and colour of a metal", "method": {"name": "r²SCAN", "program": "dft", "known_error": "In our tests on 21 metals, its reflectance near 633 nm missed the measured one by 4 percentage points in the median, but by 19 to 28 in copper, TiN and AuAl₂, and in an earlier test by 38 in VN."}, "notes": ["The spectrum is that of independent particles, without local fields or spin–orbit coupling. The free electrons' damping isn't calculated, but taken as 0.1 eV. The transitions between bands are smeared by 0.1 eV, and their lifetimes, which would smooth peaks and dips, are left out.", "A reflectance is a flat surface's at normal incidence, and the colour is that of its mirror reflection in daylight. They and ε are means over polarisations. The film is free-standing and has that mean ε, and the sunlight is AM1.5G. The sphere is far smaller than the wavelength, and a value for a range is a mean over photon energy.", "The lowest plasmon is taken as the first energy at which ε₁ rises through zero with an ε₂ under 2, or under 5 if that zero is sharp. The strongest peak of energy loss can lie far higher. Over 8 eV ε₁ often grazes zero, so the plasmon can be many eV wide, and another zero could have counted. Its energy hasn't been tested against measurement.", "The remaining notes are on the crystal's structure and ground state.", "r²SCAN puts the magnetic metals Cr, Fe and Co too low in energy beside many of their compounds, so one that has been made can seem unstable, most of all where that element is among its competing phases."], "values": {"unscreened_plasma_energy_of_free_electrons_eV": 3.7, "least_unscreened_plasma_energy_over_polarisations_eV": 3.39, "polarisation_of_plasmon_and_onset": "along c", "lowest_plasmon_eV": 16.47, "interband_onset_eV": null, "reflectance_percent": {"450 nm": 48, "550 nm": 52, "633 nm": 51, "650 nm": 50}, "permittivity_at_633_nm": {"ε1": 5.7, "ε2": 21}, "interband_ε2": {"0.5 eV": 28, "0.75 eV": 28, "1 eV": 22, "1.25 eV": 21, "1.5 eV": 18, "2 eV": 21, "3 eV": 13, "5 eV": 5.9}, "colour_CIELAB": {"L*": 77, "a*": -1, "b*": 3, "C*": 4}, "sunlight_absorbed_by_an_opaque_piece_percent": 49, "daylight_through_a_10_nm_film_percent": 23, "width_of_hyperbolic_range_eV": 0.0, "absorption_of_a_small_sphere_in_water_um2_per_um3": {"400 to 700 nm": 15, "700 to 1350 nm": 5.9}, "mean_interband_ε2_from_800_to_2500_nm": 24}, "structure": {"cell": {"a": 3.847, "b": 10.383, "c": 6.782}, "sites": [["Ca", "4c", 0, 0.4495, 0.25], ["Co", "8f", 0, 0.1604, 0.0589], ["Ge", "4c", 0, 0.7294, 0.25], ["C", "4a", 0, 0, 0]], "relaxed_in": "r²SCAN", "starting_structure": "a calculated one from the Alexandria database"}, "ground_state": {"method": "r²SCAN", "program": "dft", "energy_above_hull_meV_per_atom": 96, "magnetic_order": "none"}, "notes_on_the_results": {"notes": ["The free electrons' plasma energy is 3.70 eV (3.4 along a, 3.8 along b and 3.9 along c). The plasmon is given for light polarised along c, where the crystal conducts best. That polarisation's ε₁ first rises through zero at 0.89 eV, but with an ε₂ of 15 that is too damped to count as a plasmon. The lowest zero that is sharp, or has little loss, is the plasmon at 16.47 eV.", "Up to 8 eV, the mean ε₂ of the transitions between bands has a local peak of 21 at 2.0 eV. For light polarised along c, the ε₂ of the transitions between bands is already over 1 at 0.3 eV, the lowest energy that is looked at, so no onset is given. A clear window, in which it stays under 1 just above the plasmon, is looked for only where the plasmon lies under 5 eV.", "At 633 nm, by axis, ε is 4.9 + 15i along a, 1.2 + 25i along b and 11 + 23i along c. Depending on the polarisation, it reflects 44% along a, 56% along b and 51% along c, a contrast of 12 points.", "The absorption of a small sphere of it in water has no strong, clear peak between 0.5 and 5 eV, but rises to 68 μm² per μm³ by 5 eV. The sphere's plasmon needs ε₁ near −3.5 and a small ε₂.", "From 2.63 eV to 6.78 eV, ε₁ is negative for one polarisation and positive for another, and that is the widest of several such stretches. But to count as hyperbolic it has to be larger in size than ε₂ in both, and no such range is 0.05 eV wide. Within that stretch it comes nearest at 4.96 eV, where ε is 2.2 + 5.6i along a, −4.4 + 5.2i along b and 1.2 + 6.8i along c."]}, "run_times": {"this_property": ["r²SCAN single point with independent-particle optics (10 atoms, 540 k-points, 270-point k-mesh for the optics, 136 bands, k·p interpolation between the k-points): 1.7 min on 4 vCPUs (AMD EPYC)."]}}